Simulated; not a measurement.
{"formula": "BeAlB", "space_group": "F-43m", "property": "plasma frequency and Fermi velocity", "method": {"name": "r²SCAN", "program": "The DFT code and BoltzTraP2 26.3.1", "known_error": "In our tests on 28 metals, its plasma frequencies missed the measured ones by 13% in the median and were mostly too high, most of all in the magnets Fe and FeSn, at 1.7 and 2.6 times the measured."}, "caution": "Some of these results are doubtful; see the notes after them.", "values": {"plasma_frequency_eV": null, "rms_fermi_velocity_1e5_m_per_s": null, "resistivity_times_mean_free_path_1e-16_ohm_m2": null}, "structure": {"cell": {"a": 4.95}, "sites": [["Be", "4a", 0, 0, 0], ["Al", "4b", 0.5, 0.5, 0.5], ["B", "4c", 0.25, 0.25, 0.25]], "relaxed_in": "r²SCAN", "starting_structure": "a calculated one from the Materials Project"}, "ground_state": {"method": "r²SCAN", "program": "dft", "energy_above_hull_meV_per_atom": 0, "magnetic_order": "none"}, "notes_on_the_results": {"notes": ["BoltzTraP2 interpolated the bands from 1330 irreducible k-points. The sums over the Fermi surface are at 300 K, without spin–orbit coupling. The plasma frequency is Drude's, unscreened. All electrons are taken to have one mean free path λ, which isn't calculated. Correlations that make electrons heavier are left out. The figures below failed a check, so they are only a guide, and aren't given as values.", "The plasma frequency is 0.42 eV in all directions. The root-mean-square velocity is 2.53 × 10⁵ m/s.", "The resistivity times λ is 772 × 10⁻¹⁶ Ω m² in all directions.", "With under 0.02 states per eV and atom at the Fermi level the sums are unsure, since the k-meshes may miss or misjudge such small pockets of carriers. The valence and conduction bands overlap by next to nothing, if at all, so the number of carriers depends strongly on the temperature.", "The remaining notes are on the crystal's structure and ground state.", "The ground state's bands, in r²SCAN, touch or overlap only slightly, and that functional can close a real gap."]}, "run_times": {"this_property": ["r²SCAN single point with band energies, 7 runs (3 atoms, 11×11×11 k-mesh): from 3 s (bands at 220 k-points) to 7 s (bands at 320 k-points) on 4 vCPUs (AMD EPYC), summing to 31 s.", "BoltzTraP2, band interpolation and Boltzmann transport, 4 runs (3 atoms, 4 bands): from 8 s (84 irreducible k-points) to 30 s (1,330 irreducible k-points) on 4 vCPUs (Intel Xeon), summing to 59 s.", "Together these used 6.0 vCPU-minutes."]}}